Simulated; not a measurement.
{"formula": "NbMnGe", "space_group": "P-62m", "property": "Raman spectrum", "method": {"name": "harmonic modes at Γ, from force constants by displacements in r²SCAN", "program": "The DFT code, with our own scripts for the modes and their symmetries", "known_error": "In our tests on 8 metals, half of 23 measured Raman lines were met within 2.1%, but three were 13 to 15% off."}, "notes": ["Only a few kinds of bond are examined in naming a mode's motion, so it may also stretch others.", "The lines' areas aren't calculated.", "The magnetic order has less symmetry than the atoms, and the modes are averaged over its domains, so any splitting that it causes is left out.", "Scattering by magnons is left out.", "The k-points can move a metal's low modes far: in our tests a denser mesh raised one by half in one metal, and made a large imaginary one real in another.", "The remaining notes are on the crystal's structure and ground state.", "A non-collinear magnetic order, of which none was calculated, may be lower.", "r²SCAN can give a metal moments that are too large, or that the real one lacks, and can choose the wrong order.", "r²SCAN's large moments on Mn made several metals' volumes over 5% too large in our tests."], "caution": "Some of these results are doubtful; see the notes after them.", "values": {"lines_allowed_by_symmetry": 10, "strongest_line_cm-1": null, "strongest_line_percent_of_area": null, "strongest_line_efficiency_1e-9_per_cm_per_sr": null, "total_efficiency_1e-9_per_cm_per_sr": null, "lines": [{"frequency_cm-1": 138, "symmetry": "E′", "kinetic_energy_and_motion": "Ge 43%, Nb 40%, Mn 17%"}, {"frequency_cm-1": 152, "symmetry": "E′", "kinetic_energy_and_motion": "Ge 42%, Mn 30%, Nb 29%"}, {"frequency_cm-1": 180, "symmetry": "A1′", "kinetic_energy_and_motion": "Nb 99%"}, {"frequency_cm-1": 182, "symmetry": "E″", "kinetic_energy_and_motion": "Nb 98%"}, {"frequency_cm-1": 199, "symmetry": "E″", "kinetic_energy_and_motion": "Mn 98%; stretches Mn–Ge"}, {"frequency_cm-1": 201, "symmetry": "E′", "kinetic_energy_and_motion": "Nb 55%, Mn 33%"}, {"frequency_cm-1": 231, "symmetry": "E′", "kinetic_energy_and_motion": "Ge 71%, Nb 28%"}, {"frequency_cm-1": 247, "symmetry": "A1′", "kinetic_energy_and_motion": "Mn 99%; stretches Mn–Ge"}, {"frequency_cm-1": 266, "symmetry": "E′", "kinetic_energy_and_motion": "Ge 60%, Mn 35%; stretches Mn–Ge"}, {"frequency_cm-1": 298, "symmetry": "E′", "kinetic_energy_and_motion": "Mn 60%, Ge 40%; stretches Mn–Ge"}], "optical_modes_by_where_symmetry_allows_them": {"Raman": "2A1′ + 2E″", "infrared": "3A2″", "Raman and infrared": "6E′", "neither Raman nor infrared": "A1″ + 2A2′"}}, "structure": {"cell": {"a": 6.649, "c": 3.618}, "sites": [["Nb", "3f", 0.4113, 0, 0], ["Mn", "3g", 0.7486, 0, 0.5], ["Ge", "1a", 0, 0, 0], ["Ge", "2d", "1/3", "2/3", 0.5]], "relaxed_in": "r²SCAN", "starting_structure": "a measured one from the Crystallography Open Database"}, "ground_state": {"method": "r²SCAN", "program": "dft", "energy_above_hull_meV_per_atom": 0, "magnetic_order": "antiferromagnetic"}, "notes_on_the_results": {"notes": ["In r²SCAN the crystal has no gap, so any laser would be in resonance.", "A separate calculation of its harmonic spectrum, by frozen waves, found no imaginary mode at its own wavevectors.", "The remaining notes are on the crystal's structure and ground state.", "In its magnetic order, a distortion shifts atoms by up to 0.02 Å, which is averaged out in the structure that is given."]}, "run_times": {"this_property": ["r²SCAN finite-difference Γ-point phonons with their ground state (18 atoms, 360 k-points, spin-polarised): 2.5 h on 16 vCPUs (Intel Xeon)."]}}